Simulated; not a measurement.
{"material": "amorphous Ti₅₇Te₄₃ oxide", "family": "optical oxide films and glasses", "design": {"base": "Ti", "second": "Te", "second_percent": 43, "third": null, "third_percent": 0, "fourth": null, "fourth_percent": 0}, "nominal_atomic_percent": {"O": 66.67, "Te": 14.33, "Ti": 19.0}, "method": "One cell of this glass, which learned potentials quenched from the melt and DFT then relaxed. One cell's values scatter about the glass's. Springs kept the hot anions from pairing. So fast a quench leaves more disorder than a real glass has, and the composition may really crystallise or unmix. VASP then calculated the cells in r²SCAN+rVV10 at one k-point, without spin. A cell counts as relaxed if no force is over 0.15 eV/Å. A learned potential proposes how the ions follow a strain or a field, and directions in which it slides are pinned. That can leave one cell's modulus a fifth too high. The moduli are Voigt's averages, an upper bound. Neighbours are counted within 1.32 times the cation's usual distance to its three nearest anions, and their means are over the cations. The mean bond length averages each kind of bond's median. The formation energy is from the elements' crystals and molecules, whose runs had their own cutoff and k-meshes, with no correction. The electrons' responses are plain r²SCAN's. The spectrum is of independent electrons on a finer mesh, with the empty bands raised by HSE06's shift. Tauc's line is fitted where α is 30,000 to 200,000 per cm, and no gap is given where it ends well below the cells' lowest transitions. The index is at 633 nm, from ε∞ in a finite field, with that spectrum's dispersion.", "check_against_measurements": {"summary": "Against measurements on dense films and bulk glasses of oxides and oxynitrides, this method's mean error, and its root-mean-square error in a change, were: density 1% low and 5% (45 cases); Young's modulus 18% low and 21% (29 cases); index 1% high and 3% (34 cases); dielectric constant κ 3% low and 37% (76 cases); Tauc gap 13% low and 23% (31 cases, and 1 with no value). Over amorphous materials of all sorts, they were 1% high and 2% for 50 bond lengths, and 1% high and 13% for 53 coordination numbers. No formation energy or thermal conductivity was compared.", "properties": {"density": {"bar": "met", "least_change_taken_as_resolved": "12%"}, "Young's modulus": {"bar": "missed, with an error in a change of 21% (23% among films), against a bar of 11% and 64% for predicting no change", "least_change_taken_as_resolved": "26%"}, "refractive index": {"bar": "missed, with an error in a change of 4.1% among films, against a bar of 3.5% and 19% for predicting no change", "least_change_taken_as_resolved": "7%"}, "dielectric constant κ": {"bar": "missed, with an error in a change of 37% (45% among films), against a bar of 15% and 90% for predicting no change", "least_change_taken_as_resolved": "57%"}, "Tauc gap": {"bar": "missed, with an error in a change of 23%, against a bar of 9% and 39% for predicting no change", "least_change_taken_as_resolved": "26%"}, "mean bond length": {"bar": "missed, with an error in a change of 2.7% among films, against a bar of 2% and 22% for predicting no change", "least_change_taken_as_resolved": "4%"}, "mean coordination number": {"bar": "missed, with an error in a change of 13% (15% among films), against a bar of 10% and 69% for predicting no change", "least_change_taken_as_resolved": "17%"}}}, "atoms_in_the_cell": {"O": 66, "Te": 14, "Ti": 19}, "density_g_per_cm3": 4.772, "youngs_modulus_gpa": 77.245, "mean_coordination": 4.727, "mean_bond_length_angstrom": 1.932, "formation_energy_ev_per_atom": -2.362, "bulk_modulus_gpa": 52.218, "shear_modulus_gpa": 30.813, "failures": [], "structure_from_the_learned_potential": {"cubic_cell_side_angstrom": 10.801, "positions_angstrom": {"O": [[0.928, 1.702, 1.805], [7.586, 9.12, 1.633], [2.012, 9.526, 5.839], [2.639, 7.452, 4.281], [7.377, 5.832, 10.002], [1.931, 5.011, 6.326], [8.172, 5.821, 6.081], [8.14, 8.208, 4.398], [6.249, 5.215, 7.571], [1.296, 2.51, 6.555], [1.975, 4.672, 8.802], [6.039, 2.499, 6.758], [0.982, 0.342, 10.564], [2.359, 4.594, 0.86], [10.37, 1.968, 8.656], [9.716, 6.26, 3.791], [9.457, 6.783, 0.692], [9.722, 6.448, 8.552], [10.433, 4.105, 10.712], [4.006, 3.745, 7.748], [9.427, 0.288, 0.473], [1.753, 0.164, 7.998], [5.299, 1.693, 4.361], [8.137, 2.581, 10.261], [7.23, 6.746, 2.099], [8.909, 2.116, 6.248], [3.6, 1.141, 6.525], [9.565, 8.562, 6.774], [2.387, 10.292, 1.714], [4.833, 7.81, 2.863], [2.07, 7.33, 7.592], [5.834, 3.697, 2.322], [8.577, 3.987, 7.795], [8.28, 4.427, 1.573], [9.846, 10.728, 2.914], [4.66, 9.563, 7.514], [5.815, 8.1, 10.622], [6.151, 5.948, 4.345], [0.312, 4.256, 2.594], [4.277, 6.081, 6.109], [4.985, 0.363, 1.39], [5.627, 8.184, 5.352], [4.87, 1.33, 8.967], [0.301, 7.222, 5.551], [8.418, 8.45, 9.787], [0.021, 8.9, 0.753], [1.964, 0.847, 4.301], [0.835, 6.717, 2.224], [10.273, 2.251, 4.069], [3.57, 10.066, 10.012], [0.257, 8.98, 8.747], [4.88, 5.799, 0.867], [3.633, 5.077, 3.226], [10.635, 0.111, 5.846], [7.824, 3.863, 4.203], [7.307, 1.312, 1.997], [9.028, 10.717, 8.53], [4.469, 3.361, 10.574], [0.835, 9.228, 3.259], [3.694, 2.426, 2.229], [10.427, 4.486, 5.452], [4.138, 6.449, 9.099], [7.18, 7.533, 7.559], [1.027, 6.653, 10.363], [7.251, 10.148, 6.698], [6.353, 10.069, 3.796]], "Te": [[3.291, 0.672, 0.528], [4.133, 7.285, 10.798], [1.307, 2.573, 3.394], [9.293, 2.969, 0.939], [0.743, 5.662, 4.157], [10.054, 7.859, 2.226], [7.569, 10.776, 0.638], [5.423, 3.174, 8.909], [2.583, 9.338, 3.932], [4.448, 2.753, 5.836], [8.496, 1.964, 8.266], [5.63, 10.059, 5.713], [0.704, 4.112, 7.505], [9.305, 0.67, 4.608]], "Ti": [[8.246, 9.065, 7.92], [1.592, 0.783, 6.145], [8.728, 3.926, 5.73], [7.464, 7.294, 0.274], [7.092, 4.913, 2.87], [0.893, 8.399, 6.921], [6.149, 6.436, 6.266], [4.24, 6.46, 4.086], [3.746, 0.01, 8.305], [7.976, 5.752, 8.31], [0.165, 0.133, 9.051], [4.043, 4.176, 1.408], [10.381, 7.583, 9.857], [5.477, 1.809, 2.59], [6.55, 8.326, 3.274], [0.758, 5.296, 0.787], [9.155, 7.251, 5.429], [3.15, 5.744, 7.682], [0.378, 10.59, 1.581]]}}, "structure_relaxed_by_dft": {"cubic_cell_side_angstrom": 10.93, "positions_angstrom": {"O": [[0.845, 1.837, 1.775], [7.518, 9.309, 1.655], [2.01, 9.635, 5.922], [2.785, 7.484, 4.579], [7.602, 5.893, 10.022], [2.046, 5.063, 6.352], [8.346, 5.691, 6.06], [8.081, 8.082, 4.523], [6.435, 5.393, 7.707], [1.479, 2.573, 6.632], [2.018, 4.758, 8.836], [6.228, 2.608, 6.794], [0.726, 0.48, 10.526], [2.341, 4.718, 0.888], [10.484, 2.007, 8.551], [9.873, 6.487, 3.939], [9.568, 6.989, 0.656], [9.92, 6.568, 8.601], [10.503, 4.227, 10.832], [4.101, 3.747, 7.904], [9.268, 0.316, 0.668], [1.876, 0.203, 8.067], [5.298, 1.697, 4.428], [8.275, 2.619, 10.278], [7.299, 6.809, 2.048], [8.936, 2.091, 6.182], [3.754, 1.163, 6.658], [9.734, 8.919, 6.695], [2.103, 10.463, 1.708], [4.994, 7.876, 3.074], [2.259, 7.417, 7.683], [5.818, 3.77, 2.381], [8.778, 3.978, 7.783], [8.211, 4.514, 1.397], [10.352, 10.797, 3.071], [4.709, 9.748, 7.783], [5.941, 8.097, 10.657], [6.235, 5.872, 4.385], [0.232, 4.399, 2.642], [4.452, 5.966, 6.172], [4.806, 0.391, 1.561], [5.592, 8.147, 5.752], [5.046, 1.413, 9.13], [0.22, 7.082, 5.987], [8.53, 8.529, 9.809], [0.027, 9.1, 0.835], [1.977, 0.943, 4.349], [0.772, 6.802, 2.173], [10.339, 2.223, 4.073], [3.535, 10.32, 10.216], [0.27, 9.079, 8.789], [4.898, 5.874, 0.859], [3.667, 5.213, 3.237], [10.882, 0.297, 6.041], [8.054, 3.948, 4.038], [7.171, 1.327, 2.047], [9.189, 10.848, 8.619], [4.462, 3.369, 10.799], [0.66, 8.778, 3.741], [3.605, 2.574, 2.337], [10.64, 4.429, 5.363], [4.307, 6.371, 9.166], [7.713, 7.522, 7.333], [0.996, 6.754, 10.462], [7.254, 10.207, 6.897], [6.492, 10.049, 4.069]], "Te": [[3.149, 0.692, 0.644], [4.248, 7.313, 10.785], [1.265, 2.582, 3.417], [9.316, 3.114, 0.867], [0.666, 5.699, 4.127], [10.224, 8.044, 2.286], [7.421, 0.031, 0.695], [5.433, 3.276, 9.188], [2.421, 9.258, 4.061], [4.598, 2.798, 5.985], [8.608, 2.037, 8.255], [5.661, 10.023, 5.879], [0.812, 4.187, 7.508], [9.561, 0.605, 4.736]], "Ti": [[8.449, 9.239, 7.972], [1.776, 0.854, 6.211], [8.91, 3.9, 5.59], [7.628, 7.299, 0.191], [7.12, 4.996, 2.829], [0.942, 8.386, 7.036], [6.368, 6.442, 6.255], [4.345, 6.503, 4.216], [3.841, 0.117, 8.501], [8.198, 5.745, 8.291], [0.187, 0.178, 8.916], [3.992, 4.311, 1.515], [10.477, 7.705, 9.921], [5.373, 1.909, 2.673], [6.723, 8.436, 3.223], [0.733, 5.428, 0.753], [9.214, 7.367, 5.683], [3.251, 5.81, 7.685], [0.128, 10.923, 1.385]]}}, "run_times": ["melt and quench on the learned potential PET-MAD-S 1.6 (with VASP's single points, to correct its pressure), 6 runs (99 to 102 atoms): 7,554 to 10,358 s each on 4 vCPUs (AMD EPYC).", "r²SCAN+rVV10 relaxation in VASP, 6 runs (99 to 102 atoms): 676 to 5,525 s each on 16 vCPUs (AMD EPYC, Intel Xeon).", "r²SCAN response to a field in VASP, 4 runs (99 to 102 atoms): 1,307 to 2,439 s each on 16 vCPUs (AMD EPYC).", "r²SCAN+rVV10 force constants in VASP, 4 runs (99 to 102 atoms): 545 to 670 s each on 16 vCPUs (AMD EPYC, Intel Xeon).", "r²SCAN+rVV10 elastic constants in VASP, 6 runs (99 to 102 atoms): 973 to 2,402 s each on 16 vCPUs (AMD EPYC, Intel Xeon).", "HSE06 levels in VASP, 4 runs (99 to 102 atoms): 204 to 359 s each on 16 vCPUs (AMD EPYC, Intel Xeon).", "r²SCAN optical spectrum in VASP, 4 runs (99 to 102 atoms): 492 to 921 s each on 16 vCPUs (AMD EPYC)."]}